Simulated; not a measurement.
{"formula": "Sr2Mn2P2N", "space_group": "C2/m", "property": "Bader charges", "method": {"name": "r²SCAN, with Bader's analysis of the density", "program": "our DFT code", "known_error": "In our tests on over 100 crystals, our DFT code's and VASP's mean charges of an element differed by 0.01 e in the median, and by about 0.3 e at most, in perchlorates, where our DFT code's match a calculation with all the electrons."}, "notes": ["A Bader charge is not an oxidation state: in a salt it's usually smaller, and in an alloy it also counts how the atoms share the space.", "Our own script averages the atoms' charges, and gives any maximum of the density on a bond between two like atoms of a non-metal or metalloid to those atoms.", "Electrons between the atoms, as in an electride, count as an atom's unless the density has a maximum there.", "The remaining notes are on the crystal's structure and ground state.", "r²SCAN can give a metal moments that are too large, or that the real one lacks, and can choose the wrong order."], "structure": {"cell": {"a": 11.434, "b": 3.862, "c": 7.154, "beta": 122.39}, "sites": [["Sr", "4i", 0.4446, 0, 0.6989], ["Mn", "4i", 0.1843, 0, 0.0707], ["P", "4i", 0.1864, 0, 0.7317], ["N", "2a", 0, 0, 0]], "relaxed_in": "r²SCAN", "starting_structure": "a calculated one from the Alexandria database"}, "values": {"mean_charges_e": {"Sr": 1.44, "Mn": 0.89, "P": -1.5, "N": -1.66}, "mean_basin_volumes_Å3": {"Sr": 18.2, "Mn": 12.3, "P": 28.3, "N": 15.6}}, "ground_state": {"method": "r²SCAN", "program": "our DFT code", "energy_above_hull_meV_per_atom": 0, "magnetic_order": "antiferromagnetic"}, "run_times": {"this_property": ["Our DFT code, r²SCAN single point with Bader charges (14 atoms, 400 k-points, spin-polarised): 41 s on 16 vCPUs (AMD EPYC)."]}}